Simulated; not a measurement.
{"series": "on α-cristobalite SiO₂(101) with 4.9 single silanols per nm²: first VL₄ binds at O–H and loses L as HL; and in this step one grafted L takes a hydrogen from another and leaves as HL", "what_changes": "the ligand L", "about": "These values are gathered from the members' own records, and the series may have further members that aren't given here. A pair of members is compared in the methods that have both. The methods disagree on it if two put it in opposite orders, each by more than any stated margin, and it's otherwise too close to tell if one is within that margin. Signs are counted likewise. A percentage is null where the mean size is within the margin. Agreement between methods doesn't show that they're right.", "quantities": [{"quantity": "the barrier from the lowest earlier minimum on the surface to the saddle, in eV", "methods_and_checks": ["Plane-wave PAW DFT on slabs in the DFT code, with no zero-point terms. A learned potential proposed the structures, r²SCAN+rVV10 converged them, and any other method is a single point on those. This sort of step hasn't been checked against measurements. Where 17 of our saddles' energies from the gas were set against experiments, mostly for small molecules on silicon and metals, r²SCAN+rVV10 was off by 0.38 eV on average (70% of their mean size), and too low in 16. On the same structures the error was 0.30 eV (55%) in rev-vdW-DF2, 0.28 eV (51%) in RPBE. RPBE has no dispersion term, so can put a state that dispersion binds, as it does a large adsorbed molecule, far too high. The methods' agreement is therefore also counted without it. A value “on a cluster” is a hybrid's on the slab, corrected to the named method on a cluster that is cut from it, and so isn't independent of that hybrid's."], "members": [{"member": "NEtMe", "r²SCAN+rVV10": 1.69, "CCSD(T) on a cluster": 1.78, "HSE06-D3(BJ)": 1.73, "rev-vdW-DF2": 1.66, "RPBE": 1.98, "ωB97M-V": 1.8}, {"member": "NMe₂", "note": "Its own record lists a doubt. ", "r²SCAN+rVV10": 1.66, "CCSD(T) on a cluster": 1.8, "HSE06-D3(BJ)": 1.7, "rev-vdW-DF2": 1.61, "RPBE": 1.76, "ωB97M-V": 1.8}], "agreement": {"margin": 0.03, "all methods but CCSD(T) on a cluster and RPBE": {"on_each_member's_sign": {"agree": 2, "disagree": 0}, "on_each_pair's_order": {"agree": 0, "disagree": 0, "too_close_to_tell": 1}}, "all methods": {"on_each_member's_sign": {"agree": 2, "disagree": 0}, "on_each_pair's_order": {"agree": 0, "disagree": 0, "too_close_to_tell": 1}}, "HSE06-D3(BJ) against r²SCAN+rVV10": {"on_each_member's_sign": {"agree": 2, "disagree": 0}, "on_each_pair's_order": {"agree": 0, "disagree": 0, "too_close_to_tell": 1}, "mean_difference": 0.04, "mean_absolute_difference_as_percent_of_the_mean_size": 2.4, "mean_absolute_difference_in_changes_between_members_as_percent_of_their_mean_size": 0.0}, "rev-vdW-DF2 against r²SCAN+rVV10": {"on_each_member's_sign": {"agree": 2, "disagree": 0}, "on_each_pair's_order": {"agree": 0, "disagree": 0, "too_close_to_tell": 1}, "mean_difference": -0.04, "mean_absolute_difference_as_percent_of_the_mean_size": 2.4, "mean_absolute_difference_in_changes_between_members_as_percent_of_their_mean_size": 66.7}, "ωB97M-V against r²SCAN+rVV10": {"on_each_member's_sign": {"agree": 2, "disagree": 0}, "on_each_pair's_order": {"agree": 0, "disagree": 0, "too_close_to_tell": 1}, "mean_difference": 0.125, "mean_absolute_difference_as_percent_of_the_mean_size": 7.5, "mean_absolute_difference_in_changes_between_members_as_percent_of_their_mean_size": 100.0}, "CCSD(T) on a cluster against r²SCAN+rVV10": {"on_each_member's_sign": {"agree": 2, "disagree": 0}, "on_each_pair's_order": {"agree": 0, "disagree": 0, "too_close_to_tell": 1}, "mean_difference": 0.115, "mean_absolute_difference_as_percent_of_the_mean_size": 6.9, "mean_absolute_difference_in_changes_between_members_as_percent_of_their_mean_size": 166.7}, "RPBE against r²SCAN+rVV10": {"on_each_member's_sign": {"agree": 2, "disagree": 0}, "on_each_pair's_order": {"agree": 0, "disagree": 0, "too_close_to_tell": 1}, "mean_difference": 0.195, "mean_absolute_difference_as_percent_of_the_mean_size": 11.6, "mean_absolute_difference_in_changes_between_members_as_percent_of_their_mean_size": 633.3}}}, {"quantity": "the largest rise on the whole way from the reactants to the products, any desorption included, in eV", "methods_and_checks": ["Plane-wave PAW DFT on slabs in the DFT code, with no zero-point terms. A learned potential proposed the structures, r²SCAN+rVV10 converged them, and any other method is a single point on those. This sort of step hasn't been checked against measurements. Where 17 of our saddles' energies from the gas were set against experiments, mostly for small molecules on silicon and metals, r²SCAN+rVV10 was off by 0.38 eV on average (70% of their mean size), and too low in 16. On the same structures the error was 0.30 eV (55%) in rev-vdW-DF2, 0.28 eV (51%) in RPBE. RPBE has no dispersion term, so can put a state that dispersion binds, as it does a large adsorbed molecule, far too high. The methods' agreement is therefore also counted without it. A value “on a cluster” is a hybrid's on the slab, corrected to the named method on a cluster that is cut from it, and so isn't independent of that hybrid's."], "members": [{"member": "NEtMe", "r²SCAN+rVV10": 1.76, "CCSD(T) on a cluster": 1.78, "HSE06-D3(BJ)": 1.73, "rev-vdW-DF2": 1.75, "RPBE": 1.98, "ωB97M-V": 1.8}, {"member": "NMe₂", "note": "Its own record lists a doubt. ", "r²SCAN+rVV10": 1.69, "CCSD(T) on a cluster": 1.8, "HSE06-D3(BJ)": 1.7, "rev-vdW-DF2": 1.7, "RPBE": 1.76, "ωB97M-V": 1.8}], "agreement": {"margin": 0.03, "all methods but CCSD(T) on a cluster and RPBE": {"on_each_member's_sign": {"agree": 2, "disagree": 0}, "on_each_pair's_order": {"agree": 0, "disagree": 0, "too_close_to_tell": 1}}, "all methods": {"on_each_member's_sign": {"agree": 2, "disagree": 0}, "on_each_pair's_order": {"agree": 0, "disagree": 0, "too_close_to_tell": 1}}, "HSE06-D3(BJ) against r²SCAN+rVV10": {"on_each_member's_sign": {"agree": 2, "disagree": 0}, "on_each_pair's_order": {"agree": 0, "disagree": 0, "too_close_to_tell": 1}, "mean_difference": -0.01, "mean_absolute_difference_as_percent_of_the_mean_size": 1.2, "mean_absolute_difference_in_changes_between_members_as_percent_of_their_mean_size": 57.1}, "rev-vdW-DF2 against r²SCAN+rVV10": {"on_each_member's_sign": {"agree": 2, "disagree": 0}, "on_each_pair's_order": {"agree": 1, "disagree": 0}, "mean_difference": 0.0, "mean_absolute_difference_as_percent_of_the_mean_size": 0.6, "mean_absolute_difference_in_changes_between_members_as_percent_of_their_mean_size": 28.6}, "ωB97M-V against r²SCAN+rVV10": {"on_each_member's_sign": {"agree": 2, "disagree": 0}, "on_each_pair's_order": {"agree": 0, "disagree": 0, "too_close_to_tell": 1}, "mean_difference": 0.075, "mean_absolute_difference_as_percent_of_the_mean_size": 4.3, "mean_absolute_difference_in_changes_between_members_as_percent_of_their_mean_size": 100.0}, "CCSD(T) on a cluster against r²SCAN+rVV10": {"on_each_member's_sign": {"agree": 2, "disagree": 0}, "on_each_pair's_order": {"agree": 0, "disagree": 0, "too_close_to_tell": 1}, "mean_difference": 0.065, "mean_absolute_difference_as_percent_of_the_mean_size": 3.8, "mean_absolute_difference_in_changes_between_members_as_percent_of_their_mean_size": 128.6}, "RPBE against r²SCAN+rVV10": {"on_each_member's_sign": {"agree": 2, "disagree": 0}, "on_each_pair's_order": {"agree": 1, "disagree": 0}, "mean_difference": 0.145, "mean_absolute_difference_as_percent_of_the_mean_size": 8.4, "mean_absolute_difference_in_changes_between_members_as_percent_of_their_mean_size": 214.3}}}, {"quantity": "the reaction energy, in eV", "methods_and_checks": ["Plane-wave PAW DFT on slabs in the DFT code, with no zero-point terms. A learned potential proposed the structures, r²SCAN+rVV10 converged them, and any other method is a single point on those. This sort of step hasn't been checked against measurements. Where 17 of our saddles' energies from the gas were set against experiments, mostly for small molecules on silicon and metals, r²SCAN+rVV10 was off by 0.38 eV on average (70% of their mean size), and too low in 16. On the same structures the error was 0.30 eV (55%) in rev-vdW-DF2, 0.28 eV (51%) in RPBE. RPBE has no dispersion term, so can put a state that dispersion binds, as it does a large adsorbed molecule, far too high. The methods' agreement is therefore also counted without it. A value “on a cluster” is a hybrid's on the slab, corrected to the named method on a cluster that is cut from it, and so isn't independent of that hybrid's."], "members": [{"member": "NEtMe", "r²SCAN+rVV10": 1.65, "HSE06-D3(BJ)": 1.53, "rev-vdW-DF2": 1.64, "RPBE": 0.93, "ωB97M-V": 1.44}, {"member": "NMe₂", "note": "Its own record lists a doubt. ", "r²SCAN+rVV10": 1.69, "CCSD(T) on a cluster": 1.57, "HSE06-D3(BJ)": 1.59, "rev-vdW-DF2": 1.7, "RPBE": 1.09, "ωB97M-V": 1.45}], "agreement": {"margin": 0.03, "all methods but RPBE and CCSD(T) on a cluster": {"on_each_member's_sign": {"agree": 2, "disagree": 0}, "on_each_pair's_order": {"agree": 0, "disagree": 0, "too_close_to_tell": 1}}, "all methods": {"on_each_member's_sign": {"agree": 2, "disagree": 0}, "on_each_pair's_order": {"agree": 0, "disagree": 0, "too_close_to_tell": 1}}, "HSE06-D3(BJ) against r²SCAN+rVV10": {"on_each_member's_sign": {"agree": 2, "disagree": 0}, "on_each_pair's_order": {"agree": 1, "disagree": 0}, "mean_difference": -0.11, "mean_absolute_difference_as_percent_of_the_mean_size": 6.6, "mean_absolute_difference_in_changes_between_members_as_percent_of_their_mean_size": 50.0}, "rev-vdW-DF2 against r²SCAN+rVV10": {"on_each_member's_sign": {"agree": 2, "disagree": 0}, "on_each_pair's_order": {"agree": 1, "disagree": 0}, "mean_difference": 0.0, "mean_absolute_difference_as_percent_of_the_mean_size": 0.6, "mean_absolute_difference_in_changes_between_members_as_percent_of_their_mean_size": 50.0}, "ωB97M-V against r²SCAN+rVV10": {"on_each_member's_sign": {"agree": 2, "disagree": 0}, "on_each_pair's_order": {"agree": 0, "disagree": 0, "too_close_to_tell": 1}, "mean_difference": -0.225, "mean_absolute_difference_as_percent_of_the_mean_size": 13.5, "mean_absolute_difference_in_changes_between_members_as_percent_of_their_mean_size": 75.0}, "RPBE against r²SCAN+rVV10": {"on_each_member's_sign": {"agree": 2, "disagree": 0}, "on_each_pair's_order": {"agree": 1, "disagree": 0}, "mean_difference": -0.66, "mean_absolute_difference_as_percent_of_the_mean_size": 39.5, "mean_absolute_difference_in_changes_between_members_as_percent_of_their_mean_size": 300.0}}}]}